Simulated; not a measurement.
{"formula": "RhAu2In2Bi2", "space_group": "C2/m", "property": "electric field gradients and quadrupole couplings", "method": {"name": "r²SCAN", "program": "dft", "known_error": "These runs use's own PAW data, which differ from the ground state's."}, "notes": ["Spin–orbit coupling is left out, which can move the gradients at and beside Au, In and Bi. In our tests it moved some heavy elements' by next to nothing, and Bi's in Bi₂Se₃ by over half."], "caution": "Some of these results are doubtful; see the notes after them.", "structure": {"cell": {"a": 13.425, "b": 4.223, "c": 6.884, "beta": 120.86}, "sites": [["Rh", "2a", 0, 0, 0], ["Au", "4i", 0.2494, 0, 0.2438], ["In", "4i", 0.3864, 0, 0.0437], ["Bi", "4i", 0.1066, 0, 0.4627]], "relaxed_in": "r²SCAN", "starting_structure": "a calculated one from the Alexandria database"}, "values": {"sites": {"Rh": {"Vzz_1e21_V_per_m2": -4.29, "asymmetry": 0.98}, "Au": {"Vzz_1e21_V_per_m2": -22.2, "asymmetry": 0.43, "isotope": "197Au", "quadrupole_coupling_size_MHz": 293, "highest_NQR_line_MHz": 151}, "In": {"Vzz_1e21_V_per_m2": 15.6, "asymmetry": 0.64, "isotope": "115In", "quadrupole_coupling_size_MHz": 292, "highest_NQR_line_MHz": 46.9}, "Bi": {"Vzz_1e21_V_per_m2": -39.8, "asymmetry": 0.32, "Vzz_axis": "towards a neighbouring Rh", "isotope": "209Bi", "quadrupole_coupling_size_MHz": 406, "highest_NQR_line_MHz": 67.1}}}, "ground_state": {"method": "r²SCAN", "program": "dft", "energy_above_hull_meV_per_atom": 46, "magnetic_order": "none"}, "notes_on_the_results": {"notes": ["The gradients are for atoms at rest. Vzz is the tensor's principal value of largest size. A coupling is the size of eQVzz/h, for the isotope's tabulated quadrupole moment Q (Stone, IAEA, INDC(NDS)-0833, 2021, and for Bi arXiv:2503.19488).", "By Löwdin's projections in the DFT code, Bi's p orbital along the axis of Vzz holds 1.14 electrons, and the two across it 1.03 each on average. These counts move charge from anions to cations, so they compare only between sites with like neighbours, and to about 0.03 electron. In our tests an imbalance of under 0.2 electron followed the gradient poorly.", "The gradient at Au is less sure than the known error says. Those of linear gold(I) were 11 to 38% too small, and those of square-planar gold(III) up to 1.9 mm/s off, most of all where the measured one is near zero.", "At Rh, Au and In, a coarser mesh of k-points may change the gradient by up to a quarter, or by 0.04 × 10²¹ V/m² where it is small.", "Where the asymmetry is near 1, Vzz's sign and axis say little."]}, "run_times": {"this_property": ["r²SCAN single point with electric field gradients (7 atoms, 2,400 k-points): 57 s on 16 vCPUs (Intel Xeon).", "r²SCAN single point with electric field gradients on a coarser k-mesh as a check (7 atoms, 1,250 k-points): 1.8 min on 4 vCPUs (Intel Xeon).", "r²SCAN single point (7 atoms, 560 k-points): 16 s on 16 vCPUs (AMD EPYC).", "Together these used 27 vCPU-minutes."]}}